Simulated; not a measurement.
{"formula": "CsCd2Zn2As3", "space_group": "P4mm", "property": "relaxed structure and formation energy", "method": {"name": "r²SCAN+rVV10", "program": "dft"}, "notes": ["A learned potential took the relaxation's first steps, and DFT finished it. No distortion of lower symmetry was looked for, except any that an order of spins or orbitals brings, so the crystal may be unstable against one.", "The hull is built from a list of measured and predicted phases of these elements, in the same method. Most of those were relaxed by a learned potential and then loosely by DFT, which in a few left the potential's cell as it was.", "A label such as As1 counts that element's sites, in the structure's order.", "The formation energy is relative to bcc Cs, hcp Cd, hcp Zn and grey As.", "Our list of phases has no other structure of this formula, so none was compared."], "caution": "Some of these results are doubtful; see the notes after them.", "structure": {"cell": {"a": 4.334, "c": 10.647}, "sites": [["Cs", "1a", 0, 0, 0], ["Cd", "2c", 0.5, 0, 0.3514], ["Zn", "2c", 0.5, 0, 0.6688], ["As", "1a", 0, 0, 0.5263], ["As", "1b", 0.5, 0.5, 0.2044], ["As", "1b", 0.5, 0.5, 0.7899]], "relaxed_in": "r²SCAN+rVV10", "before_relaxation": {"source": "a calculated one from the Open Quantum Materials Database", "space_group": "P4mm", "cell": {"a": 4.421, "c": 10.812}, "sites": [["Cs", "1a", 0, 0, 0], ["Cd", "2c", 0.5, 0, 0.3506], ["Zn", "2c", 0.5, 0, 0.6656], ["As", "1a", 0, 0, 0.5243], ["As", "1b", 0.5, 0.5, 0.2047], ["As", "1b", 0.5, 0.5, 0.7857]]}}, "values": {"formation_energy_eV_per_atom": -0.359, "energy_above_hull_meV_per_atom": 21, "cohesive_energy_eV_per_atom": 2.36, "band_gap_eV": 0.16, "gap_is_direct": true, "least_direct_gap_eV": 0.16, "density_g_per_cm3": 5.92, "volume_Å3_per_atom": 25.0, "magnetic_order": "none", "dimensions_of_bonding": 3, "is_polar": true, "nearest_neighbours_Å": {"Zn–As": 2.52, "Cd–As": 2.67, "Cs–As": 3.76}, "neighbours": {"Cs": "8 As (4 at 3.76 and 4 at 3.79 Å) [CsAs₈ cube]", "Cd": "4 As (2 at 2.67 and 2 at 2.86 Å), 4 Cd at 3.06 Å and 1 Zn at 3.38 Å [CdAs₄ tetrahedron, angles 99 to 112°]", "Zn": "4 As (2 at 2.52 and 2 at 2.65 Å), 4 Zn at 3.06 Å and 1 Cd at 3.38 Å [ZnAs₄ tetrahedron, angles 107 to 119°]", "As1": "4 Zn at 2.65 Å and 4 Cd at 2.86 Å", "As2": "4 Cd at 2.67 Å and 4 Cs at 3.76 Å", "As3": "4 Zn at 2.52 Å and 4 Cs at 3.79 Å"}, "lowest_mixture_of_other_formulas": [{"formula": "CsCd4As3", "space_group": "P4/mmm", "share_of_atoms": 0.5, "formation_energy_eV_per_atom": -0.357, "structure_is_from": "the Materials Project"}, {"formula": "CsZn4As3", "space_group": "P4/mmm", "share_of_atoms": 0.5, "formation_energy_eV_per_atom": -0.403, "structure_is_from": "the Materials Project"}], "energy_above_that_mixture_meV_per_atom": 21}, "notes_on_the_results": {"notes": ["With a gap as narrow as this crystal's, r²SCAN+rVV10 can put the wrong valley lowest, as it does in Ge.", "Through its 4 As, Cd shares edges with 4 Cd and 1 Zn, and corners with 4 Cd (Cd–As–Cd 99 to 108°) and 6 Zn. Through its 4 As, Zn shares edges with 1 Cd and 4 Zn, and corners with 6 Cd and 4 Zn (Zn–As–Zn 110 to 119°). That count leaves out Cs.", "No moments survive from a start with parallel spins.", "The band gap is direct, at Γ.", "In r²SCAN+rVV10, a gap as narrow as this crystal's is often half the real one, or less."], "on_the_method": {"known_error": "On compounds with a large volume per atom in our tests, it missed measured formation enthalpies by 0.06 eV per atom and volumes by 1.7% on average. Its competing phases and elements may have used any of our builds. Put on one zero, their energies agreed within 0.13 meV per atom in nine of ten, but about one magnetic run in fifty ended in another state."}}, "run_times": {"relaxation_and_ground_state": ["The learned potential PET-MAD, first guess at the structure, which DFT may not use (8 atoms): 12 s on 4 vCPUs (AMD EPYC).", "r²SCAN+rVV10 single point, 5 runs (8 atoms): from 12 s (64 k-points, light settings) to 21 s (256 k-points) on 4 vCPUs, summing to 75 s.", "r²SCAN+rVV10 relaxation (8 atoms, 196 k-points, 5 steps): 17 s on 16 vCPUs (Intel Xeon).", "r²SCAN+rVV10 single point with band energies, 4 runs (8 atoms, 100 k-points): from 8 s (bands at 6 k-points) to 36 s (bands at 72 k-points) on 4 vCPUs (Intel Xeon), summing to 74 s.", "Together these used 15 vCPU-minutes."]}}